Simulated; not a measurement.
{"formula": "Pt2HfIn", "space_group": "P6_3/mmc", "property": "orbital make-up of the electronic states", "method": {"name": "r²SCAN, with Löwdin's projections of the states", "program": "our DFT code", "known_error": "In our tests on 61 crystals, our DFT code and VASP agreed within 0.05 eV on a centre and 1 point on a share nine times in ten, but another choice of orbitals often changes a share by 10 to 60% of itself, and typically moves a centre by 0.1 eV, or by 0.3 for an early metal's d and 0.7 for a metal's p."}, "notes": ["Our DFT code projects the states on free atoms' orbitals, made orthogonal by Löwdin's method, and our own script averages over energy, so counts and shares are approximate.", "A shell's centre is the mean energy of the middle 80% of its filled states, over all its element's atoms, and its marks are the means around their 10% and 90% points. Its count includes its share of the bonds, so a formally empty shell has one too.", "Energies are from the Fermi level, and states are counted down to −12 eV, or −17 for Hf 5d, In 5s and In 5p. A shell may have gaps between its marks, so its centre is a mean and needn't be a level. Weight in a distant band can pull a mark far out, and the centre too.", "Densities of states are of both spins, and are converged to about 5%, except beside narrow peaks and in dips. Those at the Fermi level are averaged over about 0.1 eV, so beside a steep edge they take in its tail.", "The rest of the states lies in shells that aren't named, such as most elements' outer s, or in no orbital, as between the atoms. Most metals' empty p shells aren't projected on, so their neighbours' counts and shares take in part of that weight.", "These states are calculated without spin–orbit coupling, which would split Hf 5d, In 5p and Pt 5d."], "structure": {"cell": {"a": 4.465, "c": 8.577}, "sites": [["Pt", "4f", "1/3", "2/3", 0.5907], ["Hf", "2c", "1/3", "2/3", 0.25], ["In", "2a", 0, 0, 0]], "relaxed_in": "r²SCAN", "starting_structure": "a calculated one from the Alexandria database"}, "values": {"filled_shells": {"Pt 5d": {"electrons_per_atom": 8.9, "centre_eV": -3.68, "lower_mark_eV": -5.4, "upper_mark_eV": -1.8}, "Hf 5d": {"electrons_per_atom": 2.8, "centre_eV": -2.87, "lower_mark_eV": -6.2, "upper_mark_eV": -0.4}, "In 5s": {"electrons_per_atom": 1.1, "centre_eV": -6.63, "lower_mark_eV": -8.9, "upper_mark_eV": -1.7}, "In 5p": {"electrons_per_atom": 2.4, "centre_eV": -3.62, "lower_mark_eV": -6.9, "upper_mark_eV": -0.4}}, "states_at_the_fermi_level_per_eV_per_atom": 0.46, "mean_states_per_eV_per_atom_in_ranges_from_the_fermi_level": {"−1.5 to 0 eV": 0.47, "−0.3 to 0 eV": 0.54, "0 to 0.3 eV": 0.31, "0 to 1.5 eV": 0.38}, "shares_at_the_fermi_level_percent": {"Hf 5d": 37, "In 5p": 27, "Pt 5d": 22, "In 5s": 2, "the rest": 13}, "states_at_the_fermi_level_per_eV_per_atom_of_its_element": {"Pt 5d": 0.2, "Hf 5d": 0.69, "In 5s": 0.029, "In 5p": 0.5}}, "ground_state": {"method": "r²SCAN", "program": "our DFT code", "energy_above_hull_meV_per_atom": 50, "magnetic_order": "none"}, "notes_on_the_results": {"notes": ["Within 1.5 eV of the Fermi level the density of states, per eV and atom and averaged over about 0.1 eV, is highest (0.66) at +1.00 eV. Within 1.5 eV of the Fermi level it is lowest (0.16) at +0.60 eV."]}, "run_times": {"this_property": ["Our DFT code, r²SCAN single point with density of states (8 atoms, 324 k-points, 2,312-point k-mesh for the density of states): 43 s on 4 vCPUs (AMD EPYC)."]}}